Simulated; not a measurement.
{"formula": "SrNi2Al9", "space_group": "P6/mmm", "property": "electric field gradients and quadrupole couplings", "method": {"name": "r²SCAN", "program": "our DFT code", "known_error": "In our tests on 74 crystals, 83 quadrupole couplings of various elements lay typically 10% from the measured ones, and within 25% four times in five, though small ones can be far off."}, "notes": ["The gradients are for atoms at rest. Vzz is the tensor's principal value of largest size. A coupling is the size of eQVzz/h, for the isotope's tabulated quadrupole moment Q (Stone, IAEA, INDC(NDS)-0833, 2021). A site's number counts its element's sites in the structure's order.", "The gradient at Ni is less sure than the known error says. In our repeats of gradients over 0.3 × 10²¹ V/m² that passed our other checks, our DFT code's and VASP's sizes differed by over a quarter at 17 of 48 sites of Ni and 12 of 44 of Ir, against 4% of all others."], "caution": "Some of these results are doubtful; see the notes after them.", "structure": {"cell": {"a": 7.869, "c": 3.915}, "sites": [["Sr", "1a", 0, 0, 0], ["Ni", "2c", "1/3", "2/3", 0], ["Al", "3f", 0.5, 0, 0], ["Al", "6m", 0.2128, 0.4256, 0.5]], "relaxed_in": "r²SCAN", "starting_structure": "a calculated one from the Materials Project"}, "values": {"sites": {"Sr": {"Vzz_1e21_V_per_m2": -0.94, "asymmetry": 0.0, "isotope": "87Sr", "quadrupole_coupling_size_MHz": 6.9, "highest_NQR_line_MHz": 1.15}, "Ni": {"Vzz_1e21_V_per_m2": -1.96, "asymmetry": 0.0, "isotope": "61Ni", "quadrupole_coupling_size_MHz": 7.68, "highest_NQR_line_MHz": 3.84}, "Al1": {"Vzz_1e21_V_per_m2": -4.77, "asymmetry": 0.42, "Vzz_axis": "at right angles to c (towards a neighbouring Ni)", "isotope": "27Al", "quadrupole_coupling_size_MHz": 16.9, "highest_NQR_line_MHz": 4.91}, "Al2": {"Vzz_1e21_V_per_m2": 0.36, "asymmetry": 0.77, "Vzz_axis": "at right angles to c", "isotope": "27Al", "quadrupole_coupling_size_MHz": 1.29, "highest_NQR_line_MHz": 0.353}}}, "ground_state": {"method": "r²SCAN", "program": "our DFT code", "energy_above_hull_meV_per_atom": 0, "magnetic_order": "none"}, "notes_on_the_results": {"notes": ["At Al2, a coarser mesh of k-points changes the gradient by 7%.", "By Löwdin's projections, Al1's p orbital along the axis of Vzz holds 0.87 electrons, and the two across it 0.66 each on average; Al2's p orbital along the axis of Vzz holds 0.71 electrons, and the two across it 0.76 each on average. These counts move charge from anions to cations, so they compare only between sites with like neighbours, and to about 0.03 electron. They can explain a change of tens of percent in a gradient, but no smaller one.", "At Sr and Ni, a coarser mesh of k-points may change the gradient by up to a quarter, or by 0.04 × 10²¹ V/m² where it is small."]}, "run_times": {"this_property": ["Our DFT code, r²SCAN single point with electric field gradients (12 atoms, 1,024 k-points): 5 s on 16 vCPUs (AMD EPYC).", "Our DFT code, r²SCAN single point with electric field gradients (12 atoms, 637 k-points): 15 s on 4 vCPUs (Intel Xeon).", "Our DFT code, r²SCAN single point (12 atoms, 637 k-points): 22 s on 4 vCPUs (Intel Xeon).", "Together these used 3.8 vCPU-minutes."]}}